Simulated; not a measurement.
{"formula": "Al2Sn2S5", "space_group": "Pna2_1", "property": "electric field gradients and quadrupole couplings", "method": {"name": "r²SCAN", "program": "dft", "known_error": "In our tests on 74 crystals, 83 quadrupole couplings of various elements lay typically 10% from the measured ones, and within 25% four times in five, though small ones can be far off."}, "notes": ["The gradients are for atoms at rest. Vzz is the tensor's principal value of largest size. A coupling is the size of eQVzz/h, for the isotope's tabulated quadrupole moment Q (Stone, IAEA, INDC(NDS)-0833, 2021). A site's number counts its element's sites in the structure's order.", "Spin–orbit coupling is left out, which can move the gradients at and beside Sn. In our tests it moved some heavy elements' by next to nothing, and Bi's in Bi₂Se₃ by over half.", "The remaining notes are on the crystal's structure and ground state.", "The gap in r²SCAN is typically 20 to 30% too narrow, by our tests."], "caution": "Some of these results are doubtful; see the notes after them.", "structure": {"cell": {"a": 12.573, "b": 6.327, "c": 10.958}, "sites": [["Al", "4a", 0.1815, 0.1502, 0], ["Al", "4a", 0.2321, 0.6463, 0.1668], ["Sn", "4a", 0.0157, 0.4496, 0.5245], ["Sn", "4a", 0.039, 0.0475, 0.298], ["S", "4a", 0.0084, 0.1409, 0.0586], ["S", "4a", 0.0634, 0.6456, 0.2419], ["S", "4a", 0.172, 0.986, 0.8151], ["S", "4a", 0.2133, 0.4847, 0.6381], ["S", "4a", 0.2269, 0.4893, 0.9837]], "relaxed_in": "r²SCAN", "starting_structure": "a guess, made by putting other elements into another crystal's structure, and relaxing or resizing it with learned potentials"}, "values": {"sites": {"Al1": {"Vzz_1e21_V_per_m2": 0.78, "asymmetry": 0.71, "Vzz_axis": "at 85° to its shortest bond (to S)", "isotope": "27Al", "quadrupole_coupling_size_MHz": 2.77, "highest_NQR_line_MHz": 0.769}, "Al2": {"Vzz_1e21_V_per_m2": -0.75, "asymmetry": 0.76, "Vzz_axis": "towards a neighbouring S", "isotope": "27Al", "quadrupole_coupling_size_MHz": 2.67, "highest_NQR_line_MHz": 0.735}, "Sn1": {"Vzz_1e21_V_per_m2": -12.6, "asymmetry": 0.41}, "Sn2": {"Vzz_1e21_V_per_m2": -12.1, "asymmetry": 0.16}, "S1": {"Vzz_1e21_V_per_m2": 4.23, "asymmetry": 0.85, "isotope": "33S", "quadrupole_coupling_size_MHz": 7.09, "highest_NQR_line_MHz": 3.95}, "S2": {"Vzz_1e21_V_per_m2": 4.28, "asymmetry": 0.82, "isotope": "33S", "quadrupole_coupling_size_MHz": 7.18, "highest_NQR_line_MHz": 3.97}, "S3": {"Vzz_1e21_V_per_m2": -7.96, "asymmetry": 0.15, "isotope": "33S", "quadrupole_coupling_size_MHz": 13.4, "highest_NQR_line_MHz": 6.7}, "S4": {"Vzz_1e21_V_per_m2": -6.28, "asymmetry": 0.23, "isotope": "33S", "quadrupole_coupling_size_MHz": 10.5, "highest_NQR_line_MHz": 5.32}, "S5": {"Vzz_1e21_V_per_m2": 5.17, "asymmetry": 0.24, "isotope": "33S", "quadrupole_coupling_size_MHz": 8.67, "highest_NQR_line_MHz": 4.38}}}, "ground_state": {"method": "r²SCAN", "program": "dft", "energy_above_hull_meV_per_atom": 0, "magnetic_order": "none"}, "notes_on_the_results": {"notes": ["By Löwdin's projections, Al1's p orbital along the axis of Vzz holds 0.52 electrons, and the two across it 0.54 each on average; Al2's p orbital along the axis of Vzz holds 0.54 electrons, and the two across it 0.53 each on average. These counts move charge from anions to cations, so they compare only between sites with like neighbours, and to about 0.03 electron. In our tests an imbalance of under 0.2 electron followed the gradient poorly.", "Where the asymmetry is near 1, Vzz's sign and axis say little."]}, "run_times": {"this_property": ["r²SCAN single point with electric field gradients (36 atoms, 54 k-points): 27 s on 16 vCPUs (AMD EPYC).", "r²SCAN single point (36 atoms, 54 k-points): 38 s on 16 vCPUs (AMD EPYC).", "Together these used 17 vCPU-minutes."]}}